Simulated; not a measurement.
{"formula": "Ba3(PO4)2", "space_group": "R-3m", "property": "point defect", "of": {"defect": "K on Ba's site", "site": ["Ba", "6c", 0, 0, 0.2088]}, "method": {"name": "DD-RSH-CAM supercell at one k-point, with the atoms held where r²SCAN left them after a search in PBEsol, and corrected for its size", "program": "VASP 6.6.1, with our DFT code for the band gap and the permittivities, and pydefect 0.10.1 for the correction", "known_error": "Four deep acceptors' levels were 0.4 to 1.2 eV deeper than measured."}, "notes": ["Charges from +1 to −1 were calculated, in a supercell of 52 atoms whose images lie 9.6 Å apart. There, at one mean-value k-point, away from Γ, VASP relaxed nine defect structures with PBEsol, and then, with r²SCAN, the best at each charge that the defect held. A relaxation stops, often at its first step in the second functional, once it is predicted to gain under 4 meV more in the first or 8 meV in the second, and that gain is counted. One that runs out of steps may have up to 50 meV left. The size correction (after Kumagai and Oba) uses a static permittivity of 9.8 to 15.7 by axis. Of two sites it is on the one that is lowest at a charge of −1, by 0.56 eV in PBEsol. Its other charges were started only there, and on another site its levels may differ.", "Only the nearest neighbours are listed, so longer bonds may be left out.", "In our tests on nine oxides of Zn, Cd or main-group metals, DD-RSH-CAM's gap was always wider than the measured one, by 0.7 eV on average. So this gap may be too wide, and levels may lie nearer one edge or both than is given.", "The remaining notes are on the crystal's structure and ground state.", "The gap in r²SCAN is typically 20 to 30% too narrow, by our tests."], "caution": "Some of these results are doubtful; see the notes after them.", "structure": {"cell": {"a": 5.613, "c": 21.063}, "sites": [["Ba", "3a", 0, 0, 0], ["Ba", "6c", 0, 0, 0.2088], ["P", "6c", 0, 0, 0.4075], ["O", "6c", 0, 0, 0.3345], ["O", "18h", 0.1501, 0.8499, 0.5674]], "relaxed_in": "r²SCAN", "starting_structure": "a measured one from the Crystallography Open Database"}, "values": {"host_band_gap_eV": 9.05, "stable_charges": [0, -1], "further_charges_may_be_stable": true, "transition_levels": [{"charges": "0/-1", "above_valence_band_eV": 2.08, "below_conduction_band_eV": 6.98}]}, "ground_state": {"method": "r²SCAN", "program": "our DFT code", "energy_above_hull_meV_per_atom": 0, "magnetic_order": "none"}, "notes_on_the_results": {"notes": ["VASP then ran DD-RSH-CAM on two of the defect's structures and on the perfect cell, with the atoms held. Those are the states that were stable in r²SCAN or might become so, and the hybrid hasn't tested any other charge. The valence-band top is the perfect cell's highest level, moved by r²SCAN's step from its k-point to the true top, and the gap of 9.1 eV is DD-RSH-CAM's by our DFT code. DD-RSH-CAM's share of exact exchange falls from 100% at short range to 32% at long range, which is the inverse of the crystal's electronic permittivity, and is half way between at 0.3 Å.", "As the Fermi level rises through the gap, the defect's charge goes from 0 to −1. (0/−1) lies 2.08 eV above the valence-band top and 6.98 eV below the conduction-band bottom. No positive state was found to be stable in the gap (but no starting structure put a second hole into the first one's distortion).", "Counting from the valence-band top, the study from r²SCAN's energies, in HSE06's gap of 7.0 eV, has (0/−1) at 1.30 eV. That puts (0/−1) 5.70 eV below HSE06's conduction-band bottom. That study's energy at a charge of 0 isn't plain r²SCAN's, whose self-interaction tends to spread a carrier. The trapped hole's energy is taken from its orbital, as calculated in the same structure without that carrier.", "At a charge of −1, it has 10 O at 2.69 to 3.00 Å, where Ba had 10 O at 2.65 to 2.92 Å. At a charge of 0, with one unpaired electron and 74% of the atoms' spin on one O, it has 10 O at 2.76 to 2.97 Å, where Ba had 10 O at 2.65 to 2.92 Å.", "At a charge of 0, DD-RSH-CAM leaves a force of 2.2 eV/Å, net of any in the perfect cell, on an atom, so that state might gain up to some tenths of an eV by relaxing. With self-interaction taken out, the study in r²SCAN traps a hole 1.30 eV from the valence-band top, at a charge of 0. Methods can differ by half an eV or more on such a carrier, even on one structure."]}, "run_times": {"this_property": ["Our DFT code, r²SCAN DFPT permittivity and Born charges with their ground state (13 atoms, 4×4×4 k-mesh, further k-points of its own for the field's response): 9 s on 16 vCPUs (AMD EPYC).", "Our DFT code, RPA@r²SCAN dielectric matrix at one q-point with its ground state (13 atoms, 4 k-points, 799 empty bands, 150 eV screening cutoff): 12 s on 16 vCPUs (AMD EPYC).", "Our DFT code, DD-RSH-CAM single point (13 atoms, 36 k-points): 22 s on 16 vCPUs (AMD EPYC).", "Our DFT code, DD-RSH-CAM's screened stand-in single point with band energies (13 atoms, 36 k-points, bands at 4 k-points): 52 s on 16 vCPUs (AMD EPYC).", "Our DFT code, r²SCAN single point (13 atoms, 4×4×4 k-mesh): 9 s on 4 vCPUs (AMD EPYC).", "Our DFT code, HSE06 single point with band energies (13 atoms, 36 k-points, bands at 4 k-points): 43 s on 16 vCPUs (AMD EPYC).", "Our DFT code, r²SCAN single point with band energies (13 atoms, 108 k-points, bands at 4 k-points): 7 s on 4 vCPUs (AMD EPYC).", "Our DFT code, r²SCAN DFPT Γ-point phonons, permittivity and Born charges with their ground state (13 atoms, 4×4×4 k-mesh, further k-points of its own for the field's response): 19 s on 16 vCPUs (AMD EPYC).", "pydefect, finite-size charge corrections, 17 runs: 2 to 4 s each on 4 vCPUs (AMD EPYC), summing to 44 s.", "Its runs, timed or not, include those on the perfect crystal, and the semilocal search for the defect's structures."]}}